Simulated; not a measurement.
{"title": "On α-AlF₃(01-12) at its fivefold site, one Al atom takes 2 CH₃COO in exchange for the surface's halide", "sort": "ligand exchange", "process": "A model of a step in thermal atomic layer etching. Materials and reagents are varied systematically, so this pair needn't be a known or workable etch.", "surface": "α-AlF₃(01-12) at its fivefold site. The reacting atom is one of the top Al atoms, chosen for its low coordination. It starts with 5 F as neighbours, of which no F is terminal.", "notation": "Each energy is that of its equation's right side less the left, so it's negative where energy is released. What isn't in square brackets is a gas.", "series": [{"series": "On fluorides and fluorinated surfaces, a metal atom takes 2 CH₃COO in exchange for the surface's halide", "what_changes": "the surface", "here": "α-AlF₃(01-12) at its fivefold site"}, {"series": "On surfaces of AlF₃, a metal atom takes 2 CH₃COO in exchange for the surface's halide", "what_changes": "the face or the site", "here": "α-AlF₃(01-12) at its fivefold site"}, {"series": "On α-AlF₃(01-12) at its fivefold site, one Al atom takes 2 of an anionic ligand in exchange for the surface's halide", "what_changes": "the ligand", "here": "CH₃COO"}, {"series": "On α-AlF₃(01-12) at its fivefold site, one Al atom takes one CH₃COO after another", "what_changes": "their number", "here": 2}], "method": {"slab": "The slab was cut from the crystal, at r²SCAN+rVV10's lattice, as a stoichiometric and nonpolar one whose ending the learned potential PET-MAD chose. Both its sides were relaxed in r²SCAN+rVV10 before its lowest atoms were held. For this record DFT relaxed all but the 56 held atoms of the slab's 192 (Al₄₈F₁₄₄), in a periodic cell of 13.87 by 13.87 Å at 88° (1.92 nm²) that is 30 Å high.", "dft": "Plane-wave PAW DFT in our DFT code, with a cutoff of 570 eV (around which the plane waves fade out), the Γ point alone, Gaussian smearing of 0.02 eV and a dipole correction. Each gas is one molecule in a box, at the same cutoff. Structures were converged on r²SCAN+rVV10's own forces, to 0.03 eV/Å unless a doubt says otherwise, by our optimiser, in which a learned potential only chooses the next point. Each energy is then a single point with a search for lower electronic states, magnetic ones included. The values in HSE06-D3(BJ), rev-vdW-DF2, RPBE and ωB97M-V are such single points on r²SCAN+rVV10's structures, and not those methods' own minima or saddles. RPBE has no dispersion term, so can put a state that dispersion binds, as it does a large adsorbed molecule, far too high.", "search": "Each changed surface was searched with the potential PET-MAD-S 1.6, learned from r²SCAN without spin, with D3(BJ) added, in 144 to 576 relaxations from random starts, short hot dynamics, ligands placed anew and hops of anions. Only forms in which every ligand is whole and bonded to the reacting atom, and no other metal atom has moved by over 1.6 Å, were counted. Those counts include a deeper search, from new starts and with more moves of anions, for the surface with 2 CH₃COO on its Al atom and 2 F fewer and the surface without its Al atom and 3 F. The vacancy was also searched without the limit on moves. More starts were then made from these states' forms and their relatives' (with other ligands, or more or fewer, on this slab or a like one), and most were first relaxed and ranked with a second learned potential. Such a start led DFT to the given form of [the surface with 2 CH₃COO on its Al atom and 2 F fewer] and [the surface without its Al atom and 3 F, with its other metal atoms free to change sites]. This record's counts and times leave out that ranking, and the starts that weren't kept. Molecules' shapes and spins were searched with the learned potential OrbMol-v2. DFT relaxed the lowest one or few of each, and its own lowest is given. A lower form may exist.", "crystal": "The bulk crystal is AlF₃ in the space group R-3c, relaxed in r²SCAN+rVV10, with a 5×5×5 mesh of k-points."}, "known_errors": ["This sort missed our check against the temperatures at which chlorosilanes and TiCl₄ begin to etch fluoride powders, which tests only an order. Over 17 cases, the energy of an atom's whole removal from one flat face in r²SCAN+rVV10 put 28 of 38 like pairs (74%) in the measured order, where the mark was 75% and chance gives 50%. Those cases rest on seven slabs, and no other ligand or sort of surface was tested.", "A search with twice the effort and another seed led DFT to a form of one of the changed surfaces over 0.1 eV lower in 11 of 46 repeated cases (by up to 1.33 eV). Those repeats were made without any deeper search. On halides, slabs with 1.5 to 2.1 times the atoms changed 12 cases' energies by 0.076 eV on average (2.1% of their mean size), and by at most 0.22. VASP, on the same structures and where it found the same total moments, changed 26 cases' energies by 0.035 eV on average (1.3% of their mean size), and by at most 0.18. A finer k-mesh changed 24 cases' energies by 0.007 eV on average (0.2% of their mean size), and by at most 0.08.", "With two or more ligands on the atom, one search alone can miss a far lower form. ", "Molecules and crystals passed our check of the changes between like cases, against measured or tabulated enthalpies, which include the vibrations that these energies lack. r²SCAN+rVV10's mean errors, with their shares of the enthalpies' mean size, were 0.17 eV (5%) for 19 sublimations of halides, 0.10 eV (9%) for 13 gaseous dimers and adducts, 0.31 eV (33%) for 9 gas reactions that each exchange two to four F for Cl (half of it from InF₃ alone) and 0.33 eV (35%) for 4 reactions that form gaseous acetylacetonates. In the first two groups its values mostly lie above the enthalpies. On r²SCAN+rVV10's structures the four shares were 4, 8, 50 and 52% in HSE06-D3(BJ); 11, 10, 39 and 46% in rev-vdW-DF2; 43, 42, 41 and 53% in RPBE; 4, 5, 35 and 24% in ωB97M-V.", "Energies are electronic ones, extrapolated to no smearing, with no zero-point, thermal or entropy terms and no spin–orbit coupling. They hold for this slab and coverage, and the slab's size wasn't varied for this case.", "These are differences between minima. No barrier was calculated, nor any decomposition of the ligands, and each gas is the one written molecule, though some would condense or form larger ones."], "values": [{"quantity": "energy to take up the last ligand from its acid", "definition": "[the surface with 1 CH₃COO on its Al atom and 1 F fewer] + CH₃COOH → [the surface with 2 CH₃COO on its Al atom and 2 F fewer] + HF", "eV": {"r²SCAN+rVV10": -0.06, "HSE06-D3(BJ)": 0.12, "rev-vdW-DF2": 0.04, "RPBE": 0.92, "ωB97M-V": -0.13}, "agreement": "The 4 methods with dispersion disagree on the sign, and span 0.25 eV. RPBE, without dispersion, has the opposite sign to r²SCAN+rVV10."}, {"quantity": "energy for the atom to leave with its ligands", "definition": "[the surface with 2 CH₃COO on its Al atom and 2 F fewer] → [the surface without its Al atom and 3 F] + AlF(CH₃COO)₂", "eV": {"r²SCAN+rVV10": 6.57, "HSE06-D3(BJ)": 5.88, "rev-vdW-DF2": 5.54, "RPBE": 2.81, "ωB97M-V": 6.45}, "agreement": "The 4 methods with dispersion agree on the sign, and span 1.03 eV, or 16% of r²SCAN+rVV10's value. RPBE, without dispersion, has the same sign as r²SCAN+rVV10."}, {"quantity": "energy for the atom to leave as its plain halide", "definition": "[the starting surface] → [the surface without its Al atom and 3 F] + AlF₃", "eV": {"r²SCAN+rVV10": 5.7, "HSE06-D3(BJ)": 5.23, "rev-vdW-DF2": 4.76, "RPBE": 3.24, "ωB97M-V": 5.46}, "agreement": "The 4 methods with dispersion agree on the sign, and span 0.94 eV, or 16% of r²SCAN+rVV10's value. RPBE, without dispersion, has the same sign as r²SCAN+rVV10."}, {"quantity": "energy of the whole removal from this site", "definition": "[the starting surface] + 2 CH₃COOH → [the surface without its Al atom and 3 F] + AlF(CH₃COO)₂ + 2 HF", "eV": {"r²SCAN+rVV10": 5.25, "HSE06-D3(BJ)": 4.79, "rev-vdW-DF2": 4.46, "RPBE": 3.15, "ωB97M-V": 5.04}, "agreement": "The 4 methods with dispersion agree on the sign, and span 0.79 eV, or 15% of r²SCAN+rVV10's value. RPBE, without dispersion, has the same sign as r²SCAN+rVV10."}, {"quantity": "energy of the vacancy's healing", "definition": "[the surface without its Al atom and 3 F] → [the surface without its Al atom and 3 F, with its other metal atoms free to change sites]", "eV": {"r²SCAN+rVV10": -0.71, "HSE06-D3(BJ)": -0.54, "rev-vdW-DF2": -0.72, "RPBE": -0.78, "ωB97M-V": -0.74}, "agreement": "The 4 methods with dispersion agree on the sign, and span 0.20 eV, or 28% of r²SCAN+rVV10's value. RPBE, without dispersion, has the same sign as r²SCAN+rVV10."}, {"quantity": "energy of the whole removal from the bulk crystal", "definition": "[one Al atom's share of the bulk crystal] + 2 CH₃COOH → AlF(CH₃COO)₂ + 2 HF", "eV": {"r²SCAN+rVV10": 2.98, "HSE06-D3(BJ)": 2.7, "rev-vdW-DF2": 2.54, "RPBE": 1.73, "ωB97M-V": 2.83}, "agreement": "The 4 methods with dispersion agree on the sign, and span 0.44 eV, or 15% of r²SCAN+rVV10's value. RPBE, without dispersion, has the same sign as r²SCAN+rVV10."}], "notes": ["In the search for the surface with 2 CH₃COO on its Al atom and 2 F fewer, the learned potential met a form 1.12 eV below the given one, in which a ligand was no longer bonded to the reacting atom, and which DFT didn't calculate. That form was passed over, so the state may be metastable.", "The energies of leaving and removal are to the vacancy at the atom's own site. Adding the energy of healing gives them once its neighbours have moved."], "states": {"about": "All of these are r²SCAN+rVV10's, unless a key names another method. An atom's number is its place in the cell, and a bonded neighbour is any atom within about 1.3 times the sum of the covalent radii. A slab's gap and edges are those of the whole thin slab at its k-points, surface states and underside included, so they aren't the material's own. Where a molecule has no bound empty level, its LUMO is a state of its box. The dipole is the whole cell's, and is positive where its positive end is on top. Numbers differ from state to state. Positions are those of the reacting atom, its ligands and their bonded neighbours, or of the atoms around a vacancy, with the vacuum along +z.", "each": [{"state": "the starting surface", "formula": "Al₄₈F₁₄₄", "bonded_neighbours_Å": {"Al16": "F102 1.73, F103 1.75, F101 1.76, F100 1.76, F104 1.76"}, "bonds_that_tie_it_to_the_surface_Å": {"Al16": [1.73, 1.75, 1.76, 1.76, 1.76]}, "bader_charges_e": {"Al16": 2.66}, "gap_eV": {"r²SCAN+rVV10": 6.76, "HSE06-D3(BJ)": 8.2}, "band_edges_from_the_vacuum_eV": {"r²SCAN+rVV10": {"highest_filled": -10.18, "lowest_empty": -3.42}, "HSE06-D3(BJ)": {"highest_filled": -11.37, "lowest_empty": -3.17}}, "dipole_e_Å": 0.0, "positions_Å": "Al16 10.92 3.88 14.53; F100 12.66 4.09 14.42; F101 10.80 5.52 15.13; F102 10.51 4.20 12.88; F103 9.29 3.56 15.10; F104 11.20 2.14 14.41"}, {"state": "the surface with 1 CH₃COO on its Al atom and 1 F fewer", "formula": "Al₄₈C₂H₃O₂F₁₄₃", "bonded_neighbours_Å": {"Al16": "F103 1.79, F101 1.79, F104 1.80, F102 1.83, F100 1.84, O192 1.84"}, "bonds_that_tie_it_to_the_surface_Å": {"Al16": [1.79, 1.79, 1.8, 1.83, 1.84]}, "ligands'_bonds_to_metal_atoms_Å": ["CH₃COO: O192–Al16 1.84, O195–Al45 1.82"], "rise_from_its_starting_place_Å": 0.18, "bader_charges_e": {"Al16": 2.66, "O192": -1.36, "O195": -1.37, "sum over the ligands": -0.83}, "gap_eV": {"r²SCAN+rVV10": 6.4, "HSE06-D3(BJ)": 7.63}, "dipole_e_Å": 0.81}, {"state": "the surface with 2 CH₃COO on its Al atom and 2 F fewer", "formula": "Al₄₈C₄H₆O₄F₁₄₂", "other_starts_relaxed_by_dft_lie_higher_by_eV": [0.13, 0.13], "bonded_neighbours_Å": {"Al16": "F102 1.78, F100 1.79, F101 1.83, F103 1.85, O201 1.85, O191 2.01"}, "bonds_that_tie_it_to_the_surface_Å": {"Al16": [1.78, 1.79, 1.83, 1.85]}, "ligands'_bonds_to_metal_atoms_Å": ["CH₃COO: O191–Al15 1.99, O191–Al16 2.01, O194–Al31 1.88", "CH₃COO: O198–Al18 1.82, O201–Al16 1.85"], "rise_from_its_starting_place_Å": 0.22, "bader_charges_e": {"Al16": 2.65, "O191": -1.4, "O194": -1.32, "O198": -1.37, "O201": -1.36, "sum over the ligands": -1.68}, "gap_eV": {"r²SCAN+rVV10": 6.0, "HSE06-D3(BJ)": 7.52}, "band_edges_from_the_vacuum_eV": {"r²SCAN+rVV10": {"highest_filled": -8.91, "lowest_empty": -2.91}, "HSE06-D3(BJ)": {"highest_filled": -9.95, "lowest_empty": -2.43}}, "dipole_e_Å": 1.33, "positions_Å": "Al15 11.13 7.47 14.76; Al16 10.93 3.84 14.75; Al18 10.86 0.45 14.78; Al31 7.77 7.25 14.64; F100 12.64 4.24 14.46; F101 10.58 4.23 13.00; F102 9.21 3.44 14.98; F103 11.23 2.10 14.18; O191 10.47 5.69 15.38; C192 9.63 5.99 16.40; C193 9.95 5.51 17.76; O194 8.60 6.66 16.21; H195 11.00 5.29 17.87; H196 9.61 6.27 18.46; H197 9.34 4.62 17.92; O198 10.74 1.05 16.50; C199 11.12 2.12 17.06; C200 11.38 2.10 18.52; O201 11.28 3.23 16.46; H202 11.52 1.08 18.88; H203 10.51 2.52 19.03; H204 12.23 2.73 18.75"}, {"state": "CH₃COOH", "formula": "C₂H₄O₂", "bonded_neighbours_Å": {"H1": "O2 0.97"}, "bader_charges_e": {"H1": 0.59, "O5": -1.23}}, {"state": "HF", "formula": "HF", "bonded_neighbours_Å": {"H1": "F2 0.92"}, "bader_charges_e": {"H1": 0.72, "F2": -0.72}}, {"state": "the surface without its Al atom and 3 F", "formula": "Al₄₇F₁₄₁", "other_starts_relaxed_by_dft_lie_higher_by_eV": [0.11, 0.18, 0.31], "bonded_neighbours_Å": {"F100": "Al14 1.70", "F101": "Al17 1.64", "Al35": "F176 1.64, F146 1.74, F91 1.78, F103 1.85, F141 1.87", "Al15": "F174 1.64, F98 1.77, F97 1.80, F99 1.82, F137 1.84", "Al17": "F101 1.64, F60 1.76, F114 1.81, F64 1.83, F102 1.83", "Al44": "F179 1.64, F171 1.72, F166 1.77, F167 1.85, F172 1.88", "F99": "Al43 1.78, Al15 1.82", "Al43": "F170 1.73, F168 1.75, F172 1.76, F169 1.77, F99 1.78"}, "gap_eV": {"r²SCAN+rVV10": 6.02, "HSE06-D3(BJ)": 7.42}, "dipole_e_Å": 0.46, "positions_Å": "Al15 11.12 7.30 14.75; Al17 10.87 0.34 14.80; Al35 7.53 3.87 14.70; Al43 14.56 7.33 14.50; Al44 14.53 3.80 14.86; F99 12.89 7.02 15.03; F100 10.51 4.28 12.85; F101 11.01 1.89 15.33"}, {"state": "AlF(CH₃COO)₂", "formula": "AlC₄H₆O₄F", "bonded_neighbours_Å": {"Al1": "F2 1.65, O3 1.87, O10 1.87, O6 1.94, O13 1.94, C4 2.24, C11 2.24"}, "bader_charges_e": {"Al1": 2.59, "F2": -0.88, "O3": -1.34, "O6": -1.32, "O10": -1.34, "O13": -1.32}, "homo_lumo_gap_eV": {"r²SCAN+rVV10": 6.3, "HSE06-D3(BJ)": 7.67}, "positions_Å": "Al1 7.34 10.38 9.18; F2 6.38 10.17 10.50; O3 7.25 12.00 8.25; C4 8.23 12.43 8.95; C5 8.74 13.82 8.79; O6 8.70 11.62 9.80; H7 8.88 14.03 7.73; H8 7.98 14.51 9.16; H9 9.66 13.95 9.34; O10 8.49 9.00 8.66; C11 7.58 8.58 7.86; C12 7.78 7.36 7.04; O13 6.52 9.27 7.83; H14 8.75 7.41 6.54; H15 7.81 6.50 7.71; H16 6.98 7.24 6.32"}, {"state": "AlF₃", "formula": "AlF₃", "bonded_neighbours_Å": {"Al1": "F4 1.63, F3 1.63, F2 1.63"}, "bader_charges_e": {"Al1": 2.6, "F4": -0.87}}, {"state": "the surface without its Al atom and 3 F, with its other metal atoms free to change sites", "formula": "Al₄₇F₁₄₁", "other_starts_relaxed_by_dft_lie_higher_by_eV": [0.34, 0.46, 0.76, 0.89], "bonded_neighbours_Å": {"Al44": "F101 1.77, F100 1.78, F99 1.81, F91 1.90, F102 1.93, F142 1.97", "F102": "Al17 1.89, Al44 1.93", "F99": "Al44 1.81, Al15 1.90", "F100": "Al44 1.78, Al14 1.80", "F101": "Al44 1.77, Al35 1.84", "Al35": "F177 1.63, F175 1.81, F104 1.82, F178 1.83, F101 1.84", "Al16": "F136 1.76, F149 1.78, F105 1.80, F178 1.82, F104 1.82, F103 1.83", "Al33": "F171 1.63, F148 1.77, F147 1.80, F172 1.81, F166 1.89"}, "gap_eV": {"r²SCAN+rVV10": 6.68, "HSE06-D3(BJ)": 8.1}, "dipole_e_Å": 0.27}]}, "run_times": ["r²SCAN+rVV10 relaxation in our DFT code, with the learned potential PET-MAD choosing the steps, 14 runs (188 to 204 atoms): 57 to 654 s each on 16 vCPUs (AMD EPYC, AMD EPYC 9755, Intel Xeon, Intel Xeon 6975P-C).", "r²SCAN+rVV10 single point in our DFT code, with a search for lower electronic states, 14 runs (188 to 204 atoms): 75 to 294 s each on 16 vCPUs (AMD EPYC, AMD EPYC 9755, Intel Xeon, Intel Xeon 6975P-C).", "search for low forms with the learned potential PET-MAD and D3(BJ), 5 runs (188 to 204 atoms): 3,602 to 7,802 s each on 16 vCPUs (AMD EPYC).", "search for low forms with the learned potential PET-MAD and D3(BJ), 3 runs (188 to 192 atoms): 2,976 to 3,801 s each on 32 vCPUs (AMD EPYC).", "rev-vdW-DF2 single point in our DFT code, with a search for lower electronic states, 5 runs (188 to 204 atoms): 57 to 198 s each on 16 vCPUs (AMD EPYC, AMD EPYC 9755).", "RPBE single point in our DFT code, with a search for lower electronic states, 5 runs (188 to 204 atoms): 40 to 140 s each on 16 vCPUs (AMD EPYC, AMD EPYC 9755).", "HSE06-D3(BJ) single point in our DFT code, with a search for lower electronic states, 2 runs (188 to 192 atoms): 16 to 24 s each on one H200.", "ωB97M-V single point in our DFT code, with a search for lower electronic states, 2 runs (188 to 192 atoms): 45 to 52 s each on one H200.", "HSE06-D3(BJ) single point in our DFT code, with a search for lower electronic states, 3 runs (188 to 204 atoms): 21 to 29 s each on one H100.", "ωB97M-V single point in our DFT code, with a search for lower electronic states, 3 runs (188 to 204 atoms): 46 to 64 s each on one H100.", "search for a molecule's low forms with the learned potential OrbMol-v2, 4 runs (2 to 16 atoms): 14 to 62 s each on 8 vCPUs (AMD EPYC, Intel Xeon).", "r²SCAN+rVV10 relaxation of a molecule in our DFT code, with the learned potential OrbMol-v2 choosing the steps, 4 runs (2 to 16 atoms): 12 to 44 s each on 16 vCPUs (AMD EPYC).", "r²SCAN+rVV10 single point of a molecule in our DFT code, with a search for lower electronic states, 3 runs (2 to 8 atoms): 29 to 40 s each on 8 vCPUs (AMD EPYC).", "rev-vdW-DF2 single point of a molecule in our DFT code, with a search for lower electronic states, 3 runs (2 to 8 atoms): 18 to 25 s each on 8 vCPUs (AMD EPYC).", "RPBE single point of a molecule in our DFT code, with a search for lower electronic states, 3 runs (2 to 8 atoms): 9 to 12 s each on 8 vCPUs (AMD EPYC).", "HSE06-D3(BJ) single point of a molecule in our DFT code, with a search for lower electronic states, 3 runs (2 to 8 atoms): 19 to 28 s each on 8 vCPUs (AMD EPYC).", "ωB97M-V single point of a molecule in our DFT code, with a search for lower electronic states, 3 runs (2 to 8 atoms): 63 to 117 s each on 8 vCPUs (AMD EPYC).", "r²SCAN+rVV10 single point of a molecule in our DFT code, with a search for lower electronic states (16 atoms): 50 s on 16 vCPUs (AMD EPYC).", "rev-vdW-DF2 single point of a molecule in our DFT code, with a search for lower electronic states (16 atoms): 27 s on 16 vCPUs (AMD EPYC).", "RPBE single point of a molecule in our DFT code, with a search for lower electronic states (16 atoms): 59 s on 16 vCPUs (Intel Xeon).", "HSE06-D3(BJ) single point of a molecule in our DFT code, with a search for lower electronic states (16 atoms): 65 s on 16 vCPUs (Intel Xeon).", "ωB97M-V single point of a molecule in our DFT code, with a search for lower electronic states (16 atoms): 95 s on 16 vCPUs (AMD EPYC).", "r²SCAN+rVV10 single point of the bulk crystal in our DFT code, with a search for lower electronic states (8 atoms): 4 s on 16 vCPUs (AMD EPYC).", "rev-vdW-DF2 single point of the bulk crystal in our DFT code, with a search for lower electronic states (8 atoms): 4 s on 16 vCPUs (AMD EPYC).", "RPBE single point of the bulk crystal in our DFT code, with a search for lower electronic states (8 atoms): 3 s on 16 vCPUs (AMD EPYC).", "HSE06-D3(BJ) single point of the bulk crystal in our DFT code, with a search for lower electronic states (8 atoms): 42 s on 16 vCPUs (AMD EPYC).", "ωB97M-V single point of the bulk crystal in our DFT code, with a search for lower electronic states (8 atoms): 23 s on one H200."]}